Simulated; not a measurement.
{"formula": "Sr2PtZn3Ga4", "space_group": "P-4m2", "property": "electric field gradients and quadrupole couplings", "method": {"name": "r²SCAN", "program": "our DFT code", "known_error": "In our tests on 74 crystals, 83 quadrupole couplings of various elements lay typically 10% from the measured ones, and within 25% four times in five, though small ones can be far off."}, "notes": ["The gradients are for atoms at rest. Vzz is the tensor's principal value of largest size. A coupling is the size of eQVzz/h, for the isotope's tabulated quadrupole moment Q (Stone, IAEA, INDC(NDS)-0833, 2021). A site's number counts its element's sites in the structure's order. The gradients are calculated with harder PAW data than usual, which can change the gradients at elements other than Pt by about a tenth.", "Spin–orbit coupling is left out, which can move the gradients at and beside Pt. In our tests it moved some heavy elements' by next to nothing, and Bi's in Bi₂Se₃ by over half.", "The gradient at Pt is what is left of large parts that cancel. In our repeats of gradients over 0.3 × 10²¹ V/m² that passed our other checks, our DFT code's and VASP's sizes differed by over a quarter at 3 of 36 sites of Pd and 12 of 55 of Pt."], "caution": "Some of these results are doubtful; see the notes after them.", "values": {"sites": {"Sr": {"Vzz_1e21_V_per_m2": -0.86, "asymmetry": 0.17, "isotope": "87Sr", "quadrupole_coupling_size_MHz": 6.33, "highest_NQR_line_MHz": 1.05}, "Zn1": {"Vzz_1e21_V_per_m2": null}, "Zn2": {"Vzz_1e21_V_per_m2": null}, "Ga1": {"Vzz_1e21_V_per_m2": -6.15, "asymmetry": 0.0, "isotope": "69Ga", "quadrupole_coupling_size_MHz": 25.4, "highest_NQR_line_MHz": 12.7}, "Ga2": {"Vzz_1e21_V_per_m2": -5.85, "asymmetry": 0.0, "isotope": "69Ga", "quadrupole_coupling_size_MHz": 24.2, "highest_NQR_line_MHz": 12.1}, "Ga3": {"Vzz_1e21_V_per_m2": -2.33, "asymmetry": 0.24, "isotope": "69Ga", "quadrupole_coupling_size_MHz": 9.65, "highest_NQR_line_MHz": 4.87}}}, "structure": {"cell": {"a": 4.345, "c": 10.636}, "sites": [["Sr", "2g", 0, 0.5, 0.2464], ["Pt", "1a", 0, 0, 0], ["Zn", "1b", 0.5, 0.5, 0], ["Zn", "2g", 0, 0.5, 0.6342], ["Ga", "1c", 0.5, 0.5, 0.5], ["Ga", "1d", 0, 0, 0.5], ["Ga", "2g", 0, 0.5, 0.8762]], "relaxed_in": "r²SCAN", "starting_structure": "a calculated one from the Alexandria database"}, "ground_state": {"method": "r²SCAN", "program": "our DFT code", "energy_above_hull_meV_per_atom": 52, "magnetic_order": "none"}, "notes_on_the_results": {"notes": ["In 10²¹ V/m², Vzz comes out as under 0.005 in size at Zn1 and +0.36 (asymmetry 0.52) at Zn2. That isn't given as a value, since it changes much with the k-points.", "At Pt, a coarser mesh of k-points changes the gradient by 20%.", "By Löwdin's projections, Pt's d orbitals hold 9.06 electrons, and dxy + dx²−y² − (dxz + dyz)/2 − dz² is −0.01, with z along the axis of Vzz. These counts move charge from anions to cations, so they compare only between sites with like neighbours, and to about 0.03 electron. A positive imbalance makes Vzz more positive, but uneven p orbitals, which aren't counted, often outweigh it.", "At Sr, Ga1, Ga2 and Ga3, a coarser mesh of k-points may change the gradient by up to a quarter, or by 0.04 × 10²¹ V/m² where it is small."]}, "run_times": {"this_property": ["Our DFT code, r²SCAN single point with electric field gradients, 2 runs (10 atoms, 800 eV cutoff): 91 s (968 k-points) and 1.7 min (1,960 k-points) on 16 vCPUs (AMD EPYC).", "Our DFT code, r²SCAN single point (10 atoms, 432 k-points): 36 s on 4 vCPUs (AMD EPYC).", "Together these used 54 vCPU-minutes."]}}